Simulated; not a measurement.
{"formula": "RbCuMnS3", "space_group": "P2_1/m", "property": "Bader charges", "method": {"name": "r²SCAN, with Bader's analysis of the density", "program": "our DFT code", "known_error": "In our tests on over 100 crystals, our DFT code's and VASP's mean charges of an element differed by 0.01 e in the median, and by about 0.3 e at most, in perchlorates, where our DFT code's match a calculation with all the electrons."}, "notes": ["Sites are numbered by element in the order of the structure's list, and are given only where an element's atoms differ by 0.05 e or more.", "A Bader charge is not an oxidation state: in a salt it's usually smaller, and in an alloy it also counts how the atoms share the space.", "Our own script averages the atoms' charges, and gives any maximum of the density on a bond between two like atoms of a non-metal or metalloid to those atoms.", "Electrons between the atoms, as in an electride, count as an atom's unless the density has a maximum there.", "The remaining notes are on the crystal's structure and ground state.", "Without a U, r²SCAN can turn an insulating sulfide or selenide with moments into a metal, as r²SCAN did GaV₄S₈ in our tests, though most such metals had no gap in HSE06 either.", "r²SCAN can give a metal moments that are too large, or that the real one lacks, and can choose the wrong order."], "caution": "The crystal's structure or ground state is in some doubt; see the notes after the results.", "structure": {"cell": {"a": 8.383, "b": 3.641, "c": 9.189, "beta": 113.79}, "sites": [["Rb", "2e", 0.2322, 0.25, 0.2647], ["Cu", "2e", 0.0767, 0.25, 0.5996], ["Mn", "2e", 0.6754, 0.25, 0.149], ["S", "2e", 0.1391, 0.25, 0.8636], ["S", "2e", 0.5213, 0.25, 0.8672], ["S", "2e", 0.7724, 0.25, 0.4311]], "relaxed_in": "r²SCAN", "starting_structure": "a calculated one from the Alexandria database"}, "values": {"mean_charges_e": {"Rb": 0.82, "Cu": 0.51, "Mn": 1.35, "S": -0.89}, "charges_of_unlike_sites_e": {"S1": -0.94, "S2": -0.84, "S3": -0.91}, "mean_basin_volumes_Å3": {"Rb": 26.9, "Cu": 12.0, "Mn": 9.6, "S": 26.3}}, "ground_state": {"method": "r²SCAN", "program": "our DFT code", "energy_above_hull_meV_per_atom": 27, "magnetic_order": "ferromagnetic", "kind_of_order_is_decided_in_this_method": false}, "notes_on_the_results": {"notes": ["The remaining notes are on the crystal's structure and ground state.", "The magnetic order is undecided, since the lowest states are too close to rank with confidence."]}, "run_times": {"this_property": ["Our DFT code, r²SCAN single point with Bader charges (12 atoms, 384 k-points, spin-polarised): 76 s on 16 vCPUs (Intel Xeon)."]}}